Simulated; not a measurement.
{"formula": "YAgTeSe", "space_group": "P2_1", "property": "lattice thermal conductivity", "of": {"temperature_K": 300}, "method": {"name": "the phonons' Boltzmann equation with three-phonon, four-phonon and isotope scattering, and wave-like tunnelling between branches, on forces from r²SCAN+rVV10", "program": "The DFT code, phono3py 4.13 and FourPhonon 1.3, with our own scripts for the force constants", "known_error": "In our test of r²SCAN near 300 K on 7 crystals with such strongly damped phonons, it was typically a factor of 1.4 from the measured value, and mostly too low."}, "notes": ["Te and Se are ordered here on sites with like surroundings, over which a real sample may mix them at random. The conductivity is the ordered model's. Scattering by disorder is left out, so the disordered alloy's may be several times lower, above all where it mixes unlike masses.", "The conductivity is a mean over directions, for the perfect lattice as it is at 0 K, whether or not that survives to this temperature.", "The force constants were fitted to the forces in 178 randomly displaced supercells, with Born charges found by perturbation theory with r²SCAN.", "The strongest bonds set the cubic forces' share, which says little of a loosely held atom.", "The carriers' medians are weighted by the heat that each mode carries, and that of the free path needn't be the product of the other two. These medians follow whichever modes still carry the heat, so more scattering can raise them.", "Branches are counted from the lowest at each wavevector.", "The phonons' mesh has 1,215 wavevectors, and a listed mode's share of the heat is that of all its equivalent wavevectors together. The modes nearest Γ also stand for the longer waves that the mesh misses, so their shares, and those of the lowest frequencies, depend on the mesh. The four-phonon rates are sampled at random, so the lifetime and share of a mode that is scattered mostly that way can be far off.", "Tunnelling between branches is in the conductivity, and is left out of the shares of the heat and of the medians.", "Wavevectors q are in the reciprocal axes of the conventional cell.", "The values leave out spin–orbit coupling.", "The remaining notes are on the crystal's structure and ground state.", "r²SCAN+rVV10 puts Cu's and Ag's filled d levels too high, so such a compound's gap is typically 0.6 to 1.1 eV too narrow, and can close."], "caution": "Some of these results are doubtful; see the notes after them.", "values": {"conductivity_W_per_m_K": 1.0, "conductivity_by_axis_W_per_m_K": {"a": 1.0, "b": 1.1, "c": 1.0}, "isotopically_pure_conductivity_W_per_m_K": 1.0, "conductivity_in_100_nm_grains_W_per_m_K": 0.78, "conductivity_by_axis_within_one_100_nm_grain_W_per_m_K": {"a": 0.69, "b": 0.86, "c": 0.8}, "frequency_below_which_heat_is_carried_in_100_nm_grains_cm-1": {"50%": 34, "90%": 144}, "percent_of_heat_by_the_lowest_three_branches_in_100_nm_grains": 58, "lattice_thermal_diffusivity_mm2_per_s": 0.68, "isochoric_heat_capacity_MJ_per_m3_K": 1.51, "heat_carriers": {"median_free_path_nm": 24, "median_speed_km_per_s": 1.7, "median_lifetime_ps": 14, "percent_of_heat_capacity_that_carries_half_the_heat": 0.49}, "frequency_below_which_heat_is_carried_cm-1": {"50%": 26, "90%": 120}, "percent_of_heat_by_frequency_cm-1": {"0 to 20": 38, "20 to 40": 30, "40 to 60": 8, "60 to 80": 7, "80 to 100": 3, "100 to 120": 3, "120 to 140": 2, "140 to 160": 3, "160 to 180": 1, "over 180": 4}, "percent_of_heat_by_branch": {"1": 30, "2": 20, "3": 20, "4": 4, "5": 1, "6": 1, "7 to 24": 24}, "modes_that_carry_the_most_heat": [{"branch": 3, "at": "q = (1/15, 0, 0)", "equivalent_wavevectors": 2, "frequency_cm-1": 17, "speed_km_per_s": 3.3, "lifetime_ps": 74, "percent_of_heat": 5.3}, {"branch": 1, "at": "q = (1/15, 0, 0)", "equivalent_wavevectors": 2, "frequency_cm-1": 10, "speed_km_per_s": 2.1, "lifetime_ps": 110, "percent_of_heat": 3.1}, {"branch": 2, "at": "q = (1/15, 0, 0)", "equivalent_wavevectors": 2, "frequency_cm-1": 11, "speed_km_per_s": 2.1, "lifetime_ps": 98, "percent_of_heat": 2.8}, {"branch": 1, "at": "q = (0, 1/9, 0)", "equivalent_wavevectors": 2, "frequency_cm-1": 11, "speed_km_per_s": 2.1, "lifetime_ps": 88, "percent_of_heat": 2.6}, {"branch": 1, "at": "q = (0, 0, 1/9)", "equivalent_wavevectors": 2, "frequency_cm-1": 11, "speed_km_per_s": 2.0, "lifetime_ps": 86, "percent_of_heat": 2.6}, {"branch": 3, "at": "q = (0, 0, 1/9)", "equivalent_wavevectors": 2, "frequency_cm-1": 19, "speed_km_per_s": 3.3, "lifetime_ps": 31, "percent_of_heat": 2.4}, {"branch": 1, "at": "q = (1/15, 1/9, 0)", "equivalent_wavevectors": 4, "frequency_cm-1": 12, "speed_km_per_s": 1.7, "lifetime_ps": 70, "percent_of_heat": 2.3}, {"branch": 3, "at": "q = (0, 1/9, 0)", "equivalent_wavevectors": 2, "frequency_cm-1": 19, "speed_km_per_s": 3.4, "lifetime_ps": 27, "percent_of_heat": 2.2}], "heat_capacity_weighted_anharmonic_linewidth_percent_of_frequency": 5.0, "cubic_forces_at_classical_thermal_displacements_percent_of_harmonic": 23, "four_phonon_percent_of_heat_carrying_phonons_scattering": 15, "tunnelling_percent_of_conductivity": 18}, "structure": {"cell": {"a": 4.435, "b": 6.944, "c": 6.935, "beta": 91.11}, "sites": [["Ag", "2a", 0.0024, 0, 0.2471], ["Y", "2a", 0.2107, 0.4832, 0.2757], ["Te", "2a", 0.2921, 0.1963, 0.9476], ["Se", "2a", 0.2717, 0.7889, 0.546]], "relaxed_in": "r²SCAN+rVV10", "starting_structure": "a calculated one from the Open Quantum Materials Database"}, "ground_state": {"method": "r²SCAN+rVV10", "program": "dft", "energy_above_hull_meV_per_atom": 48, "magnetic_order": "none"}, "notes_on_the_results": {"notes": ["The conductivity would be 15% higher without four-phonon scattering, and unchanged in the relaxation-time approximation.", "Our own correction for the longest sound waves, which phono3py's mesh samples poorly, gives 13% of the conductivity.", "The grains' walls are taken to scatter every phonon. The conductivity in grains includes 0.19 W/(m K) of tunnelling, which was calculated again with the walls' scattering added to the modes' widths. The values by axis within one grain include tunnelling.", "Tunnelling isn't calculated again for the mean values without four-phonon scattering and with one isotope of each element, but is held at 0.19 W/(m K).", "By the fitted force constants, the lowest optical mode at Γ is 36 cm⁻¹, with 85% of its kinetic energy on Ag; and the lowest mode of the waves that double the cell, at q = (1/2, 0, 0), is 33 cm⁻¹, with 91% of its kinetic energy on Ag. Under 40 cm⁻¹ the fit can be off by tens of cm⁻¹, and can hide a weak instability. A mode can be low because its atoms are heavy, so these shares needn't show which atom is held most loosely.", "At 300 K its phonons are strongly damped. Heat then also shifts their frequencies, which is left out, and can change the value by a third or more.", "A separate calculation of its harmonic spectrum, by frozen waves, found no imaginary mode at its own wavevectors."]}, "run_times": {"this_property": ["Drawing of randomly displaced supercells: 1 s on 4 vCPUs (AMD EPYC).", "r²SCAN+rVV10 single point, 150 runs: from 5 s (32 atoms, 2×2×2 k-mesh) to 23 s (40 atoms, 18 k-points) on 16 vCPUs, summing to 28 min.", "r²SCAN+rVV10 single point, 32 runs (24 atoms): from 15 s (2×2×2 k-mesh) to 41 s (12 k-points) on 4 vCPUs, summing to 17 min.", "r²SCAN DFPT permittivity and Born charges with their ground state (8 atoms, 112 k-points, further k-points of its own for the field's response): 55 s on 16 vCPUs (AMD EPYC).", "phono3py and FourPhonon, phonon Boltzmann transport with three-phonon scattering and randomly sampled four-phonon processes, after a fit of force constants to given forces (8 atoms, 1,215 three-phonon q-points): 7.7 min on 16 vCPUs (AMD EPYC).", "Together these used 11 vCPU-hours."]}}